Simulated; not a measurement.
{"material": "amorphous SiO₂/largely crystalline HfO₂ with an oxide layer of 75% W and 25% Lu", "family": "dipole layers between amorphous silica and largely crystalline hafnia", "design": {"dopant": "Lu", "codopant": "W", "share": 75}, "added_cations_1e14_per_cm2": {"Lu": 1.81, "W": 5.44}, "method": "Learned potentials made this structure. NEP89 quenched the two films, and PET-MAD relaxed them, and then, with every mass set to 25 u, melted the middle of the stack at 5000 K, held it at 3200 K for 4.5 ps, cooled it to 1400 K in 9 ps and then to 100 K, and relaxed it. r²SCAN at 500 eV (PAW, Γ point, dipole correction) then relaxed it for up to 12 steps, towards 0.12 eV/Å. Atoms tagged 0 stayed where the potentials put them, and those tagged 2 moved as one body. The undoped stacks' and crystalline oxides' values were calculated beforehand in the DFT code, with the same PAW files. A threshold shift is the vacuum step of a blank, which is the same stack with a layer of HfO₂, less this stack's.", "check_against_measurements": "This method missed its check: for six elements, differences between mean shifts were 0.32 V off, where 0.25 was allowed and predicting no change gives 0.44. That supports a large change's direction, and not its size. The other quantities are unchecked. No measured shift was compared for Lu. No measured shift was compared for W.", "limits": "There is no silicon channel, gate metal or fixed charge, and the layer was put at the interface by hand. The potentials have no explicit long-range electrostatics. PET-MAD's energies favour large dipoles more than r²SCAN's do, so it probably exaggerates differences between layers. The slab's free faces can set its gap. The melt's height is fixed by an assumed volume for each oxide, which the added thickness mostly repeats.", "note": "This is one small glass. Its step scatters from glass to glass by 0.6 to 1.2 V, depending on the layer, so only the mean of many is a prediction. A state's shares are as the DFT code divides it among the atoms, and another division would give other shares.", "zero_of_the_shifts": "The blank only adds HfO₂ to HfO₂, which should shift nothing, yet its vacuum step lies 0.26 ± 0.05 V from that of the stack with no layer, for an unknown cause. So the zero of these shifts is unsure by about that much, and those from the blank were mostly more negative than the measured ones. This layer's mean shift is negative from the blank and positive from the stack with no layer, so the calculation doesn't show which way it moves a threshold.", "threshold_shift_of_all_cells_V": {"mean": -0.038, "standard_error": 0.074, "cells": 126, "mean_from_the_stack_with_no_layer": 0.243}, "r2SCAN": {"vacuum_step_hafnia_less_silica_eV": -1.495, "slab_gap_eV": 3.442, "highest_filled_state_shares": {"O": 0.9, "Si": 0.03, "Hf": 0.01, "W": 0.02, "Lu": 0.04}, "lowest_empty_state_shares": {"O": 0.37, "Si": 0.01, "Hf": 0.04, "W": 0.57, "Lu": 0.01}, "threshold_shift_V": 0.699, "largest_force_left_eV_per_angstrom": 0.397, "dopants": {"Lu": {"effective_coordination_number": 5.28, "oxygen_bond_angstrom": 2.178, "share_of_its_oxygens_on_Si": 0.27, "share_of_its_oxygens_on_Hf": 0.18}, "W": {"effective_coordination_number": 4.72, "oxygen_bond_angstrom": 1.847, "share_of_its_oxygens_on_Si": 0.21, "share_of_its_oxygens_on_Hf": 0.52}}, "Si_O_Si_bridges": 44, "oxygens_on_one_Si": 8, "O_O_bonds": 0}, "structure_from_the_learned_potentials": {"cell_angstrom": [10.5, 10.5, 30.0], "elements": "O Si O O Si O O O Si O O O Si Si O O Si O O Si Si Si O O O O O O O Si Si O O Si O Si Si O Si O O O O O O O Si O O Si O Si O Si O Si O O O Si O O O Si O O Si Si O O O O O O Hf O O Hf O Hf O Hf O O Hf O O O O O O Hf O O Hf Hf O O Hf O Hf O O O O O O Hf Hf Hf O Hf O Hf Hf O Hf O O O O Hf O O O Hf Hf O O Hf O O O Hf O O Hf O O O Hf O O O O W O Lu O W O O O O W O O O Lu O W W O O O W O O O O O O O", "tags": "11101001111001111000000001101101110011010000100011111010011010010000101122212222121121212211212111112211211111222112112211221221122212111222122111111111111111111111111111111", "positions_angstrom": [[10.173, 8.385, 12.4], [8.737, 8.9, 11.828], [5.968, 6.165, 9.166], [5.727, 4.44, 7.357], [4.395, 9.038, 11.252], [9.86, 3.636, 5.957], [4.069, 10.345, 7.696], [7.958, 7.85, 10.771], [1.339, 2.38, 13.333], [7.015, 3.95, 9.805], [4.891, 8.149, 12.546], [3.89, 1.062, 5.354], [5.192, 7.603, 6.141], [5.826, 1.302, 10.982], [0.81, 4.761, 9.974], [3.178, 5.836, 9.252], [1.564, 6.061, 9.35], [2.062, 2.992, 5.706], [9.553, 6.292, 6.115], [6.739, 4.906, 8.515], [4.602, 10.347, 6.151], [10.162, 10.208, 6.583], [0.714, 2.523, 7.894], [4.682, 3.587, 5.269], [3.867, 2.398, 7.612], [7.872, 9.399, 13.119], [1.991, 1.169, 12.449], [0.279, 1.008, 5.786], [8.949, 2.295, 9.198], [8.517, 8.703, 9.431], [3.622, 2.554, 5.992], [1.278, 7.258, 10.464], [4.912, 2.131, 12.004], [5.555, 7.539, 13.878], [6.201, 0.14, 6.318], [4.479, 6.776, 8.985], [0.742, 7.249, 12.012], [0.714, 1.135, 10.231], [4.22, 1.172, 8.638], [3.165, 1.237, 9.843], [7.399, 4.626, 5.381], [4.439, 8.884, 5.443], [8.222, 4.952, 7.828], [5.248, 6.187, 5.347], [5.63, 1.465, 9.356], [1.017, 6.368, 7.823], [5.783, 4.693, 5.765], [9.318, 7.638, 8.451], [0.003, 5.836, 12.252], [0.2, 4.431, 11.462], [2.866, 9.671, 11.255], [2.131, 0.647, 10.929], [10.421, 2.23, 13.987], [8.778, 4.847, 6.282], [5.526, 10.202, 11.202], [7.301, 9.563, 6.821], [8.658, 9.953, 6.042], [1.332, 3.632, 12.287], [1.987, 7.43, 13.095], [10.303, 7.266, 7.207], [7.371, 1.785, 11.243], [10.142, 0.188, 8.137], [4.367, 7.405, 7.512], [8.137, 2.957, 10.425], [7.586, 9.566, 8.424], [0.325, 8.695, 6.553], [10.347, 1.604, 8.905], [0.586, 2.57, 6.278], [9.252, 3.713, 11.338], [6.732, 8.081, 6.418], [9.148, 9.817, 10.504], [4.43, 8.023, 10.013], [8.62, 9.494, 22.716], [5.121, 6.772, 22.916], [1.622, 8.246, 24.301], [3.19, 0.13, 17.559], [3.363, 1.85, 24.725], [10.368, 0.409, 23.195], [5.114, 4.242, 22.719], [10.368, 5.658, 23.202], [10.404, 5.355, 21.08], [5.123, 8.245, 24.306], [3.492, 8.186, 20.711], [6.832, 0.052, 21.105], [6.869, 0.408, 23.202], [10.198, 6.278, 17.395], [6.867, 1.847, 24.73], [6.902, 5.365, 21.072], [10.371, 9.541, 24.668], [1.619, 6.771, 22.913], [1.583, 7.565, 19.231], [8.632, 4.09, 20.692], [1.618, 1.522, 22.909], [5.683, 4.016, 15.058], [8.615, 2.994, 24.306], [1.574, 9.112, 20.607], [3.407, 0.198, 20.873], [6.875, 6.502, 13.942], [6.945, 1.493, 18.666], [5.196, 5.477, 19.197], [1.615, 2.993, 24.303], [6.874, 9.541, 24.679], [7.153, 2.825, 20.301], [8.602, 7.891, 19.026], [3.37, 7.101, 24.725], [4.966, 8.051, 18.44], [2.595, 2.497, 14.494], [5.298, 3.968, 20.506], [4.772, 9.463, 16.898], [3.472, 6.686, 19.269], [10.367, 1.846, 24.726], [3.369, 5.658, 23.2], [8.62, 6.772, 22.914], [3.609, 1.494, 19.235], [1.655, 3.927, 20.593], [8.618, 1.524, 22.913], [10.25, 6.652, 19.425], [6.709, 8.043, 20.584], [3.373, 9.544, 24.677], [10.372, 7.099, 24.73], [10.354, 0.14, 21.141], [8.51, 9.287, 20.598], [5.126, 9.492, 22.72], [5.119, 1.52, 22.916], [5.203, 2.65, 18.887], [8.622, 8.245, 24.303], [6.868, 5.657, 23.204], [3.173, 5.447, 20.924], [8.547, 5.315, 19.14], [3.368, 0.408, 23.199], [6.858, 4.29, 24.68], [1.625, 9.493, 22.716], [1.006, 10.255, 18.997], [5.115, 2.996, 24.305], [5.318, 0.098, 18.862], [10.28, 8.142, 20.9], [5.166, 9.369, 20.542], [8.609, 4.244, 22.722], [6.872, 7.098, 24.731], [1.615, 4.242, 22.72], [6.952, 6.59, 19.141], [10.36, 4.29, 24.676], [3.364, 4.293, 24.677], [3.542, 2.98, 20.744], [1.17, 7.263, 15.869], [10.481, 1.209, 19.434], [7.641, 2.317, 17.131], [4.795, 2.332, 14.018], [1.678, 2.094, 19.584], [7.349, 10.246, 14.828], [1.197, 4.913, 18.875], [8.426, 4.392, 15.268], [6.81, 6.071, 16.941], [0.587, 3.903, 16.363], [1.215, 5.457, 16.907], [8.659, 0.371, 19.261], [1.001, 0.924, 16.054], [10.172, 2.765, 20.624], [9.517, 2.378, 15.9], [2.312, 5.299, 15.103], [6.921, 5.249, 15.36], [2.607, 7.065, 14.799], [10.077, 2.054, 17.963], [2.947, 5.991, 17.443], [3.429, 8.472, 15.701], [2.657, 1.415, 16.186], [6.706, 1.247, 14.212], [5.986, 8.722, 14.919], [4.229, 0.696, 15.367], [2.956, 2.671, 17.386], [8.937, 0.144, 15.381], [4.456, 6.516, 14.482], [6.634, 10.269, 16.598]]}, "structure_after_r2SCAN": {"cell_angstrom": [10.5, 10.5, 30.0], "elements": "O Si O O Si O O O Si O O O Si Si O O Si O O Si Si Si O O O O O O O Si Si O O Si O Si Si O Si O O O O O O O Si O O Si O Si O Si O Si O O O Si O O O Si O O Si Si O O O O O O Hf O O Hf O Hf O Hf O O Hf O O O O O O Hf O O Hf Hf O O Hf O Hf O O O O O O Hf Hf Hf O Hf O Hf Hf O Hf O O O O Hf O O O Hf Hf O O Hf O O O Hf O O Hf O O O Hf O O O O W O Lu O W O O O O W O O O Lu O W W O O O W O O O O O O O", "tags": "11101001111001111000000001101101110011010000100011111010011010010000101122212222121121212211212111112211211111222112112211221221122212111222122111111111111111111111111111111", "positions_angstrom": [[10.101, 8.327, 12.404], [8.682, 8.834, 11.8], [5.963, 6.157, 9.172], [5.727, 4.44, 7.357], [4.303, 9.058, 11.185], [9.86, 3.636, 5.957], [4.069, 10.345, 7.696], [7.924, 7.806, 10.723], [1.138, 2.289, 13.173], [6.972, 3.906, 9.773], [4.659, 8.168, 12.496], [3.89, 1.062, 5.354], [5.192, 7.603, 6.141], [5.805, 1.31, 10.938], [0.793, 4.75, 9.924], [3.171, 5.856, 9.28], [1.551, 6.064, 9.341], [2.062, 2.992, 5.706], [9.553, 6.292, 6.115], [6.739, 4.906, 8.515], [4.602, 10.347, 6.151], [10.162, 10.208, 6.583], [0.714, 2.523, 7.894], [4.682, 3.587, 5.269], [3.867, 2.398, 7.612], [7.731, 9.325, 13.037], [2.006, 1.137, 12.38], [0.279, 1.008, 5.786], [8.93, 2.27, 9.166], [8.507, 8.688, 9.42], [3.622, 2.554, 5.992], [1.201, 7.259, 10.42], [4.856, 2.251, 11.812], [5.322, 7.481, 13.758], [6.201, 0.14, 6.318], [4.479, 6.776, 8.985], [0.688, 7.215, 11.975], [0.677, 1.14, 10.232], [4.22, 1.172, 8.638], [3.142, 1.258, 9.81], [7.399, 4.626, 5.381], [4.439, 8.884, 5.443], [8.222, 4.952, 7.828], [5.248, 6.187, 5.347], [5.654, 1.398, 9.31], [1.017, 6.368, 7.823], [5.783, 4.693, 5.765], [9.318, 7.638, 8.451], [-0.066, 5.807, 12.19], [0.14, 4.424, 11.387], [2.769, 9.639, 11.115], [2.1, 0.629, 10.854], [10.152, 2.062, 13.635], [8.778, 4.847, 6.282], [5.416, 10.244, 11.258], [7.301, 9.563, 6.821], [8.658, 9.953, 6.042], [1.247, 3.578, 12.195], [1.987, 7.321, 12.97], [10.303, 7.266, 7.207], [7.354, 1.749, 11.219], [10.142, 0.188, 8.137], [4.367, 7.405, 7.512], [8.103, 2.924, 10.386], [7.586, 9.566, 8.424], [0.325, 8.695, 6.553], [10.347, 1.604, 8.905], [0.586, 2.57, 6.278], [9.194, 3.717, 11.278], [6.732, 8.081, 6.418], [9.122, 9.787, 10.515], [4.466, 8.065, 9.953], [8.115, 9.338, 22.256], [4.616, 6.615, 22.455], [1.117, 8.09, 23.84], [2.784, -0.178, 17.267], [2.858, 1.694, 24.264], [9.862, 0.253, 22.734], [4.609, 4.086, 22.258], [9.863, 5.502, 22.741], [9.959, 5.215, 20.536], [4.618, 8.089, 23.845], [3.021, 7.989, 20.214], [6.347, -0.066, 20.667], [6.364, 0.251, 22.742], [9.912, 6.073, 17.068], [6.362, 1.691, 24.27], [6.366, 5.233, 20.621], [9.866, 9.385, 24.208], [1.114, 6.615, 22.453], [1.039, 7.366, 18.888], [8.119, 3.996, 20.214], [1.112, 1.366, 22.448], [5.337, 3.872, 14.753], [8.11, 2.838, 23.845], [1.103, 8.946, 20.175], [2.888, -0.018, 20.469], [6.639, 6.476, 13.643], [6.465, 1.422, 18.153], [4.661, 5.318, 18.74], [1.11, 2.837, 23.842], [6.369, 9.385, 24.218], [6.649, 2.722, 19.84], [8.047, 7.87, 18.552], [2.865, 6.945, 24.264], [4.675, 7.89, 18.112], [2.284, 2.404, 14.404], [4.813, 3.813, 20.045], [4.501, 9.362, 16.65], [2.918, 6.475, 18.836], [9.862, 1.69, 24.266], [2.864, 5.502, 22.739], [8.115, 6.616, 22.454], [3.112, 1.323, 18.843], [1.209, 3.771, 20.159], [8.113, 1.368, 22.452], [9.63, 6.642, 18.989], [6.267, 7.911, 20.263], [2.868, 9.388, 24.216], [9.867, 6.943, 24.269], [9.836, 0.037, 20.674], [8.008, 9.232, 20.151], [4.621, 9.336, 22.259], [4.614, 1.364, 22.456], [4.686, 2.505, 18.409], [8.117, 8.089, 23.842], [6.363, 5.501, 22.743], [2.688, 5.277, 20.544], [8.022, 5.282, 18.714], [2.863, 0.252, 22.738], [6.353, 4.134, 24.219], [1.12, 9.336, 22.255], [0.527, 10.046, 18.551], [4.61, 2.839, 23.844], [4.858, -0.039, 18.519], [9.739, 8.052, 20.479], [4.696, 9.189, 20.131], [8.104, 4.088, 22.261], [6.367, 6.941, 24.27], [1.11, 4.086, 22.259], [6.37, 6.518, 18.756], [9.855, 4.133, 24.215], [2.859, 4.136, 24.216], [3.079, 2.816, 20.334], [0.665, 6.982, 15.273], [10.011, 1.032, 18.913], [7.277, 2.406, 16.784], [4.448, 2.21, 13.797], [1.182, 1.848, 19.381], [7.088, 10.187, 14.658], [1.364, 4.738, 18.326], [8.064, 4.388, 14.859], [6.41, 5.982, 16.58], [0.161, 3.768, 15.951], [0.909, 5.259, 16.496], [8.172, 0.338, 18.794], [0.777, 0.348, 15.403], [9.599, 2.693, 19.916], [9.043, 2.411, 15.433], [2.116, 5.063, 14.914], [6.515, 5.175, 15.004], [2.387, 6.926, 14.76], [9.867, 1.696, 17.31], [2.587, 6.353, 16.831], [3.107, 8.468, 15.399], [2.276, 1.047, 15.852], [6.445, 1.172, 14.001], [5.78, 8.636, 14.842], [3.975, 0.532, 15.14], [2.274, 2.302, 17.137], [8.634, 0.138, 15.264], [4.319, 6.407, 14.426], [6.323, 10.334, 16.44]]}, "run_times": ["melt and quench of 2 cells with the learned potential PET-MAD, 64 runs (173 atoms): 2,756 to 6,761 s each on 4 vCPUs (AMD EPYC, Intel Xeon).", "r²SCAN relaxation, 127 runs (173 atoms): 136 to 1,190 s each on 16 vCPUs (AMD EPYC, Intel Xeon).", "HSE06 single point, 4 runs (173 atoms): 491 to 932 s each on 16 vCPUs (AMD EPYC, Intel Xeon)."]}